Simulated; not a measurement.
{"material": "amorphous SiO₂/largely crystalline HfO₂ with an oxide layer of 75% Mo and 25% Sc", "family": "dipole layers between amorphous silica and largely crystalline hafnia", "design": {"dopant": "Sc", "codopant": "Mo", "share": 75}, "added_cations_1e14_per_cm2": {"Mo": 5.44, "Sc": 1.81}, "method": "Learned potentials made this structure. NEP89 quenched the two films, and PET-MAD relaxed them, and then, with every mass set to 25 u, melted the middle of the stack at 5000 K, held it at 3200 K for 4.5 ps, cooled it to 1400 K in 9 ps and then to 100 K, and relaxed it. r²SCAN at 500 eV (PAW, Γ point, dipole correction) then relaxed it for up to 12 steps, towards 0.12 eV/Å. Atoms tagged 0 stayed where the potentials put them, and those tagged 2 moved as one body. The undoped stacks' and crystalline oxides' values were calculated beforehand in the DFT code, with the same PAW files. A threshold shift is the vacuum step of a blank, which is the same stack with a layer of HfO₂, less this stack's.", "check_against_measurements": "This method missed its check: for six elements, differences between mean shifts were 0.32 V off, where 0.25 was allowed and predicting no change gives 0.44. That supports a large change's direction, and not its size. The other quantities are unchecked. No measured shift was compared for Mo. Measured with Sc alone, in other stacks: −0.05 V for a whole film of its oxide, with fixed charge taken out (Adachi et al., ECS Transactions 11(4), 157, 2007).", "limits": "There is no silicon channel, gate metal or fixed charge, and the layer was put at the interface by hand. The potentials have no explicit long-range electrostatics. PET-MAD's energies favour large dipoles more than r²SCAN's do, so it probably exaggerates differences between layers. The slab's free faces can set its gap. The melt's height is fixed by an assumed volume for each oxide, which the added thickness mostly repeats.", "note": "This is one small glass. Its step scatters from glass to glass by 0.6 to 1.2 V, depending on the layer, so only the mean of many is a prediction. A state's shares are as the DFT code divides it among the atoms, and another division would give other shares.", "zero_of_the_shifts": "The blank only adds HfO₂ to HfO₂, which should shift nothing, yet its vacuum step lies 0.26 ± 0.05 V from that of the stack with no layer, for an unknown cause. So the zero of these shifts is unsure by about that much, and those from the blank were mostly more negative than the measured ones. This layer's mean shift is negative from the blank and positive from the stack with no layer, so the calculation doesn't show which way it moves a threshold.", "threshold_shift_of_all_cells_V": {"mean": -0.142, "standard_error": 0.07, "cells": 127, "mean_from_the_stack_with_no_layer": 0.121}, "r2SCAN": {"vacuum_step_hafnia_less_silica_eV": -0.813, "slab_gap_eV": 1.902, "highest_filled_state_shares": {"Si": 0.0, "O": 0.96, "Hf": 0.04, "Mo": 0.0, "Sc": 0.0}, "lowest_empty_state_shares": {"Si": 0.01, "O": 0.38, "Hf": 0.01, "Mo": 0.59, "Sc": 0.0}, "threshold_shift_V": -0.038, "largest_force_left_eV_per_angstrom": 0.075, "dopants": {"Mo": {"effective_coordination_number": 4.33, "oxygen_bond_angstrom": 1.803, "share_of_its_oxygens_on_Si": 0.15, "share_of_its_oxygens_on_Hf": 0.54}, "Sc": {"effective_coordination_number": 3.88, "oxygen_bond_angstrom": 2.016, "share_of_its_oxygens_on_Si": 0.25, "share_of_its_oxygens_on_Hf": 0.38}}, "Si_O_Si_bridges": 45, "oxygens_on_one_Si": 6, "O_O_bonds": 0}, "structure_from_the_learned_potentials": {"cell_angstrom": [10.5, 10.5, 30.0], "elements": "Si O Si O O O O O O Si O O O O Si Si O Si O Si O O O O Si O Si Si O O Si O O Si Si Si O O O Si O Si O O O Si Si Si Si O O O O O O O O O O O Si Si O O Si O O Si O O O O O O O Hf Hf O O Hf O O O Hf O O Hf O Hf O O Hf O Hf O O Hf Hf O O Hf O O Hf O O O O Hf Hf Hf O O O O O Hf O Hf O O O O O O O O Hf Hf O O O Hf Hf Hf O O O O O O Hf Hf O O O O O O Mo O O O O O O Mo Mo Sc Mo O O O O O Mo Mo O O Sc O O O", "tags": "00010100001101010001111001111001111101100101001000011001000111011110001111212111112121212121211111221211212122221112212222211211122122121222122211111111111111111111111111111", "positions_angstrom": [[9.522, 5.212, 6.306], [1.116, 10.161, 7.516], [8.882, 2.516, 6.299], [2.489, 4.498, 12.793], [2.77, 6.05, 5.474], [0.082, 2.75, 11.744], [8.828, 3.955, 5.522], [6.67, 3.954, 8.872], [2.35, 8.626, 5.591], [1.227, 9.735, 5.927], [9.728, 6.946, 10.198], [3.654, 6.496, 11.602], [7.623, 1.512, 6.032], [2.69, 0.094, 9.45], [9.323, 7.994, 6.246], [3.401, 4.559, 9.034], [2.025, 3.406, 5.211], [4.542, 7.228, 8.757], [2.175, 1.933, 7.262], [1.178, 1.74, 11.078], [7.959, 0.835, 10.619], [0.819, 1.814, 9.457], [2.66, 2.135, 11.536], [5.944, 7.46, 7.938], [6.15, 8.318, 6.558], [5.506, 0.044, 11.148], [10.06, 6.646, 11.745], [10.361, 8.142, 9.285], [1.021, 0.135, 11.434], [8.635, 5.38, 7.674], [1.447, 2.0, 5.804], [7.189, 8.893, 10.09], [5.916, 2.488, 10.892], [5.742, 8.995, 10.795], [9.333, 3.761, 11.603], [2.335, 5.562, 11.626], [1.71, 0.561, 5.084], [4.149, 3.151, 9.27], [5.541, 8.18, 12.177], [3.375, 7.465, 6.042], [9.518, 6.581, 5.463], [6.628, 1.157, 11.503], [7.717, 8.217, 6.138], [4.506, 5.723, 9.265], [3.365, 7.484, 7.667], [2.111, 4.739, 6.187], [2.073, 9.637, 10.658], [8.258, 4.146, 8.649], [6.875, 0.624, 7.198], [3.033, 4.495, 7.483], [9.944, 7.774, 7.752], [9.516, 5.23, 12.267], [1.145, 6.604, 11.954], [5.924, 9.937, 6.65], [8.842, 2.826, 7.897], [9.685, 9.531, 9.745], [4.935, 7.755, 5.587], [0.576, 4.932, 6.686], [10.242, 9.147, 5.557], [1.383, 8.382, 9.825], [8.21, 10.076, 9.618], [5.695, 2.732, 9.261], [5.98, 1.523, 8.191], [9.944, 6.486, 15.077], [3.956, 7.84, 12.435], [8.955, 4.118, 10.086], [4.577, 8.425, 9.825], [1.67, 0.915, 8.414], [10.326, 1.927, 5.927], [8.086, 10.448, 8.043], [2.23, 4.858, 10.127], [3.015, 9.047, 11.866], [3.282, 0.923, 19.254], [7.157, 3.552, 19.529], [1.331, 4.552, 24.912], [4.766, 9.916, 18.751], [8.336, 5.997, 23.382], [9.878, 6.724, 19.265], [6.54, 6.376, 19.005], [10.271, 7.795, 20.787], [8.464, 6.228, 17.177], [1.545, 0.913, 21.051], [6.579, 2.161, 22.906], [1.047, 3.215, 18.317], [1.324, 2.108, 24.849], [6.768, 2.472, 15.497], [3.08, 3.404, 24.488], [1.305, 6.382, 21.298], [6.581, 3.411, 24.492], [6.265, 0.978, 19.164], [4.834, 9.802, 24.908], [3.246, 2.22, 20.826], [10.078, 7.404, 22.891], [3.084, 7.264, 20.718], [8.114, 0.956, 21.121], [0.794, 1.182, 18.192], [6.881, 7.838, 17.305], [6.642, 2.428, 17.674], [6.584, 10.131, 23.095], [8.337, 9.809, 24.906], [6.487, 2.182, 20.866], [3.084, 4.875, 23.096], [5.031, 4.685, 13.837], [6.564, 7.578, 20.777], [10.08, 10.13, 23.085], [4.97, 1.135, 17.011], [3.079, 2.154, 22.9], [5.239, 3.817, 17.744], [4.834, 0.746, 23.386], [10.084, 8.658, 24.474], [1.332, 0.742, 23.374], [10.073, 2.158, 22.894], [4.861, 1.004, 21.332], [2.61, 9.319, 18.454], [8.107, 6.046, 21.169], [8.332, 2.116, 24.858], [4.834, 5.993, 23.385], [0.316, 4.42, 16.701], [3.085, 8.656, 24.478], [6.594, 7.409, 22.9], [3.088, 7.402, 22.896], [3.086, 10.127, 23.088], [4.828, 4.554, 24.916], [4.83, 3.52, 20.746], [10.011, 3.902, 19.308], [1.333, 7.361, 24.844], [2.477, 0.188, 15.931], [8.182, 10.255, 19.484], [8.574, 5.232, 19.357], [8.344, 7.365, 24.857], [6.583, 4.882, 23.103], [6.648, 8.946, 19.187], [8.332, 0.75, 23.38], [1.333, 5.988, 23.378], [4.935, 4.973, 19.308], [4.827, 2.111, 24.862], [4.931, 6.235, 21.246], [4.839, 7.362, 24.855], [8.333, 4.559, 24.913], [10.083, 4.876, 23.092], [4.559, 8.683, 20.387], [6.589, 8.659, 24.484], [10.079, 3.405, 24.484], [1.335, 9.802, 24.899], [8.383, 8.682, 20.903], [2.411, 3.559, 19.616], [3.253, 5.409, 15.896], [9.436, 7.867, 12.675], [7.687, 8.139, 15.099], [9.315, 8.029, 14.528], [8.471, 1.193, 17.901], [8.239, 3.754, 17.172], [1.57, 8.827, 20.676], [10.234, 9.751, 19.256], [3.418, 6.172, 19.115], [3.843, 7.48, 14.015], [3.474, 1.553, 16.025], [4.522, 5.966, 14.948], [9.766, 0.052, 17.004], [1.582, 10.362, 19.453], [2.488, 2.816, 16.769], [5.877, 6.414, 16.021], [9.14, 1.316, 14.876], [5.209, 8.85, 17.163], [8.669, 4.087, 14.645], [9.198, 4.882, 16.198], [7.916, 2.3, 14.19], [8.127, 3.066, 12.428], [8.43, 9.154, 17.442], [3.825, 3.12, 12.709], [10.228, 9.335, 15.237], [3.916, 2.022, 14.357], [6.824, 1.133, 13.12]]}, "structure_after_r2SCAN": {"cell_angstrom": [10.5, 10.5, 30.0], "elements": "Si O Si O O O O O O Si O O O O Si Si O Si O Si O O O O Si O Si Si O O Si O O Si Si Si O O O Si O Si O O O Si Si Si Si O O O O O O O O O O O Si Si O O Si O O Si O O O O O O O Hf Hf O O Hf O O O Hf O O Hf O Hf O O Hf O Hf O O Hf Hf O O Hf O O Hf O O O O Hf Hf Hf O O O O O Hf O Hf O O O O O O O O Hf Hf O O O Hf Hf Hf O O O O O O Hf Hf O O O O O O Mo O O O O O O Mo Mo Sc Mo O O O O O Mo Mo O O Sc O O O", "tags": "00010100001101010001111001111001111101100101001000011001000111011110001111212111112121212121211111221211212122221112212222211211122122121222122211111111111111111111111111111", "positions_angstrom": [[9.522, 5.212, 6.306], [1.116, 10.161, 7.516], [8.882, 2.516, 6.299], [2.44, 4.5, 12.789], [2.77, 6.05, 5.474], [0.054, 2.721, 11.746], [8.828, 3.955, 5.522], [6.67, 3.954, 8.872], [2.35, 8.626, 5.591], [1.227, 9.735, 5.927], [9.68, 6.898, 10.196], [3.577, 6.503, 11.578], [7.623, 1.512, 6.032], [2.67, 0.079, 9.455], [9.323, 7.994, 6.246], [3.394, 4.56, 9.036], [2.025, 3.406, 5.211], [4.542, 7.228, 8.757], [2.175, 1.933, 7.262], [1.138, 1.719, 11.066], [7.94, 0.798, 10.628], [0.793, 1.801, 9.443], [2.621, 2.119, 11.507], [5.944, 7.46, 7.938], [6.15, 8.318, 6.558], [5.469, 0.052, 11.078], [9.961, 6.56, 11.751], [10.332, 8.103, 9.304], [0.982, 0.116, 11.422], [8.635, 5.38, 7.674], [1.447, 2.0, 5.804], [7.153, 8.87, 10.085], [5.915, 2.488, 10.863], [5.704, 8.996, 10.785], [9.256, 3.67, 11.623], [2.275, 5.548, 11.612], [1.71, 0.561, 5.084], [4.142, 3.152, 9.254], [5.488, 8.184, 12.168], [3.375, 7.465, 6.042], [9.518, 6.581, 5.463], [6.594, 1.154, 11.476], [7.717, 8.217, 6.138], [4.498, 5.724, 9.271], [3.365, 7.484, 7.667], [2.111, 4.739, 6.187], [2.038, 9.621, 10.655], [8.258, 4.146, 8.649], [6.875, 0.624, 7.198], [3.033, 4.495, 7.483], [9.944, 7.774, 7.752], [9.412, 5.147, 12.285], [1.049, 6.544, 11.959], [5.924, 9.937, 6.65], [8.842, 2.826, 7.897], [9.654, 9.488, 9.764], [4.935, 7.755, 5.587], [0.576, 4.932, 6.686], [10.242, 9.147, 5.557], [1.356, 8.353, 9.834], [8.185, 10.046, 9.618], [5.688, 2.738, 9.249], [5.98, 1.523, 8.191], [9.669, 6.281, 15.113], [3.909, 7.826, 12.43], [8.926, 4.066, 10.099], [4.543, 8.424, 9.816], [1.67, 0.915, 8.414], [10.326, 1.927, 5.927], [8.086, 10.448, 8.043], [2.205, 4.849, 10.111], [2.969, 9.038, 11.875], [2.883, 0.678, 19.267], [6.716, 3.353, 19.548], [0.946, 4.28, 24.928], [4.394, 9.683, 18.76], [7.951, 5.725, 23.398], [9.519, 6.461, 19.322], [6.214, 6.166, 19.002], [9.909, 7.56, 20.821], [8.168, 6.103, 17.201], [1.172, 0.582, 21.077], [6.194, 1.89, 22.922], [0.577, 2.912, 18.398], [0.939, 1.837, 24.866], [6.504, 2.223, 15.502], [2.694, 3.133, 24.505], [0.932, 6.127, 21.309], [6.196, 3.14, 24.509], [5.895, 0.753, 19.169], [4.449, 9.531, 24.925], [2.838, 1.956, 20.856], [9.693, 7.132, 22.907], [2.727, 6.941, 20.726], [7.715, 0.714, 21.136], [0.404, 0.87, 18.209], [6.543, 7.653, 17.332], [6.273, 2.191, 17.67], [6.199, 9.859, 23.112], [7.952, 9.537, 24.923], [6.084, 1.932, 20.881], [2.699, 4.604, 23.113], [4.985, 4.545, 13.791], [6.18, 7.347, 20.802], [9.695, 9.859, 23.101], [4.598, 0.902, 17.037], [2.694, 1.882, 22.917], [4.869, 3.582, 17.7], [4.449, 0.474, 23.403], [9.699, 8.386, 24.491], [0.946, 0.471, 23.39], [9.688, 1.886, 22.911], [4.483, 0.739, 21.34], [2.252, 9.069, 18.433], [7.7, 5.778, 21.203], [7.947, 1.844, 24.874], [4.449, 5.722, 23.401], [-0.096, 4.17, 16.788], [2.7, 8.385, 24.495], [6.209, 7.138, 22.916], [2.702, 7.131, 22.912], [2.701, 9.855, 23.104], [4.443, 4.283, 24.933], [4.4, 3.241, 20.688], [9.516, 3.592, 19.342], [0.948, 7.089, 24.86], [2.096, 0.091, 15.922], [7.824, 10.019, 19.512], [8.181, 5.004, 19.403], [7.958, 7.094, 24.873], [6.198, 4.61, 23.119], [6.275, 8.732, 19.213], [7.947, 0.478, 23.396], [0.948, 5.717, 23.394], [4.652, 4.71, 19.294], [4.442, 1.84, 24.878], [4.578, 5.962, 21.258], [4.454, 7.09, 24.871], [7.948, 4.288, 24.93], [9.698, 4.604, 23.109], [4.181, 8.391, 20.367], [6.204, 8.387, 24.501], [9.694, 3.134, 24.501], [0.95, 9.531, 24.916], [7.996, 8.43, 20.929], [1.814, 3.253, 19.792], [3.032, 5.189, 15.704], [9.277, 7.737, 12.69], [7.394, 7.917, 15.048], [9.042, 7.817, 14.538], [8.114, 1.007, 17.914], [7.793, 3.628, 17.18], [1.242, 8.536, 20.657], [9.864, 9.469, 19.329], [3.082, 5.844, 19.126], [3.797, 7.398, 13.996], [3.1, 1.439, 16.111], [4.351, 5.802, 14.875], [9.397, -0.128, 16.988], [1.22, 10.069, 19.477], [2.113, 2.654, 16.93], [5.61, 6.188, 16.072], [8.947, 1.214, 14.948], [4.864, 8.639, 17.166], [8.293, 3.98, 14.66], [8.831, 4.729, 16.258], [7.719, 2.183, 14.237], [8.093, 2.89, 12.429], [8.067, 8.967, 17.458], [3.699, 3.048, 12.808], [9.908, 9.132, 15.281], [3.559, 2.005, 14.479], [6.655, 1.069, 13.103]]}, "run_times": ["melt and quench of 2 cells with the learned potential PET-MAD, 64 runs (173 atoms): 3,276 to 6,754 s each on 4 vCPUs (AMD EPYC).", "r²SCAN relaxation, 128 runs (173 atoms): 110 to 1,056 s each on 16 vCPUs (AMD EPYC, Intel Xeon).", "HSE06 single point, 4 runs (173 atoms): 512 to 878 s each on 16 vCPUs (AMD EPYC, Intel Xeon)."]}